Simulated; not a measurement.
{"formula": "NaCa2YCl8", "space_group": "P2/m", "property": "relaxed structure and formation energy", "method": {"name": "r²SCAN+rVV10", "program": "dft"}, "notes": ["The hull is built from a list of measured and predicted phases of these elements, in the same method. Most of those were relaxed by a learned potential and then loosely by DFT, which in a few left the potential's cell as it was.", "In our tests the cohesive energies of 22 transition metals missed by 0.4 eV per atom on average, and a compound carries its elements' errors in proportion.", "A label such as Cl1 counts that element's sites, in the structure's order.", "The formation energy is relative to bcc Na, fcc Ca, hcp Y (ferromagnetic in r²SCAN+rVV10, unlike the real metal; the moments lower that metal by about 40 meV per Y atom) and Cl₂ molecules.", "Our list of phases has no other structure of this formula, so none was compared.", "The gap of a halide in r²SCAN+rVV10 is typically 25 to 35% too narrow, by our tests."], "values": {"formation_energy_eV_per_atom": -2.648, "energy_above_hull_meV_per_atom": 17, "cohesive_energy_eV_per_atom": 4.35, "band_gap_eV": 5.28, "gap_is_direct": false, "least_direct_gap_eV": 5.36, "density_g_per_cm3": 2.43, "volume_Å3_per_atom": 27.04, "magnetic_order": "none", "dimensions_of_bonding": 3, "is_polar": false, "nearest_neighbours_Å": {"Y–Cl": 2.63, "Ca–Cl": 2.67, "Na–Cl": 2.7}, "neighbours": {"Na": "6 Cl (2 at 2.70 and 4 at 2.82 Å) [NaCl₆ octahedron, angles 79 to 101°]", "Ca": "6 Cl (2 at 2.67, 2 at 2.74 and 2 at 2.79 Å) [CaCl₆ octahedron, angles 81 to 98°]", "Y": "6 Cl (4 at 2.63 and 2 at 2.68 Å) [YCl₆ octahedron, angles 86 to 94°]", "Cl1": "2 Ca at 2.67 Å and 1 Na at 2.70 Å", "Cl2": "1 Y at 2.68 Å and 2 Ca at 2.79 Å", "Cl3": "1 Y at 2.63 Å, 1 Ca at 2.74 Å and 1 Na at 2.82 Å"}, "shortest_distances_of_other_pairs_Å": {"Ca–Ca": 3.97}, "lowest_mixture_of_other_formulas": [{"formula": "NaYCl4", "space_group": "P-1", "share_of_atoms": 0.5, "formation_energy_eV_per_atom": -2.521, "structure_is_from": "the Materials Project"}, {"formula": "CaCl2", "space_group": "Pbca", "share_of_atoms": 0.5, "formation_energy_eV_per_atom": -2.808, "structure_is_by_analogy": true}], "energy_above_that_mixture_meV_per_atom": 17}, "structure": {"cell": {"a": 6.128, "b": 8.213, "c": 6.448, "beta": 90.36}, "sites": [["Na", "1a", 0, 0, 0], ["Ca", "2l", 0.5, 0.2414, 0.5], ["Y", "1b", 0, 0.5, 0], ["Cl", "2m", 0.2631, 0, 0.3376], ["Cl", "2n", 0.2579, 0.5, 0.3367], ["Cl", "4o", 0.2366, 0.2653, 0.8406]], "relaxed_in": "r²SCAN+rVV10", "before_relaxation": {"source": "a calculated one from the Alexandria database", "space_group": "P2/m", "cell": {"a": 6.395, "b": 8.393, "c": 6.485, "beta": 90.34}, "sites": [["Na", "1a", 0, 0, 0], ["Ca", "2l", 0.5, 0.2415, 0.5], ["Y", "1b", 0, 0.5, 0], ["Cl", "2m", 0.2959, 0, 0.3141], ["Cl", "2n", 0.2868, 0.5, 0.3087], ["Cl", "4o", 0.2071, 0.2687, 0.8137]]}}, "notes_on_the_results": {"notes": ["DFT reaches this structure both by itself and after a learned potential has taken the relaxation's first steps. No distortion of lower symmetry was looked for, except any that an order of spins or orbitals brings, so the crystal may be unstable against one.", "Through its 6 Cl, Na shares edges with 2 Y, and corners with 8 Ca. Through its 6 Cl, Ca shares edges with 2 Ca, and corners with 4 Na and 4 Y. Through its 6 Cl, Y shares edges with 2 Na, and corners with 8 Ca.", "The CaCl₂ in the mixture lies 10 meV per atom below a measured form, which is in space group Pnnm (COD 1011280).", "No moments survive from a start with parallel spins.", "The band gap is indirect, from the zone-boundary point k = (0.5, 0, 0) to Γ. The least direct gap lies at Γ. Here k is in the reciprocal axes of the conventional cell."], "on_the_method": {"known_error": "On compounds with a large volume per atom in our tests, it missed measured formation enthalpies by 0.06 eV per atom and volumes by 1.7% on average. Its competing phases and elements may have used any of our builds. Put on one zero, their energies agreed within 0.13 meV per atom in nine of ten, but about one magnetic run in fifty ended in another state."}}, "run_times": {"relaxation_and_ground_state": ["The learned potential PET-MAD, first guess at the structure, which DFT may not use (12 atoms): 23 s on 4 vCPUs (AMD EPYC).", "r²SCAN+rVV10 single point, 2 runs (12 atoms, 36 k-points, spin-polarised): 11 to 17 s each on 4 vCPUs (AMD EPYC).", "r²SCAN+rVV10 single point (12 atoms, 108 k-points): 4 s on 16 vCPUs (AMD EPYC).", "r²SCAN+rVV10 relaxation, 2 runs (12 atoms): 7 s (36 k-points, 5 steps) and 24 s (3×3×3 k-mesh, 6 steps) on 16 vCPUs (Intel Xeon).", "r²SCAN+rVV10 single point with band energies (12 atoms, 36 k-points, bands at 74 k-points): 21 s on 16 vCPUs (Intel Xeon).", "r²SCAN+rVV10 single point with band energies (12 atoms, 36 k-points, bands at 15 k-points): 11 s on 4 vCPUs (AMD EPYC).", "Together these used 19 vCPU-minutes."]}}